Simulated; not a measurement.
{"formula": "Mn3(PO4)2", "space_group": "P2_1/c", "property": "magnetic ground state among collinear orders", "method": {"name": "r²SCAN+U (U = 1.7 eV on Mn)", "program": "dft", "known_error": "On oxides and halides with a U in our tests, it told rightly whether a magnet has a net moment or is an antiferromagnet in 158 of 184, missed measured ordered moments by 0.3 μB on average, and gave an order to 10 of 11 that really have none. Its competing phases and elements may have used any of our builds. Put on one zero, their energies agreed within 0.13 meV per atom in nine of ten, but about one magnetic run in fifty ended in another state."}, "notes": ["The moments are spins alone, and a site's is that within a sphere whose radius is about 0.4 of its atom's shortest bond.", "A label such as Mn1 counts that element's sites, in the structure's order.", "A crystal with this formula and space group has been made, but this one began from another, predicted structure, and needn't have the same arrangement of atoms.", "In our tests on oxides of divalent Mn or Ni, the gap in r²SCAN with a U was mostly too narrow, by up to 1.8 eV."], "caution": "Some of these results are doubtful; see the notes after them.", "values": {"magnetic_order": "antiferromagnetic", "kind_of_order_is_decided_in_this_method": true, "net_moment_μB_per_formula_unit": 0.0, "site_moments_μB": {"Mn1": [4.28, -4.28], "Mn2": [4.15, -4.15], "O1": [0.05, -0.05], "O3": [0.04, -0.04], "O4": [0.04, -0.04]}, "list_of_orders": [{"order": "the ground state's order (spins opposed in none of the Mn2–Mn2 pairs at 3.20 Å, none of the Mn1–Mn2 pairs at 3.26 Å, all at 3.77 Å and none at 4.52 Å)", "energy_meV_per_magnetic_atom": -6.7}, {"order": "spins opposed in none of the Mn2–Mn2 pairs at 3.20 Å, none of the Mn1–Mn2 pairs at 3.26 Å, all at 3.77 Å and all at 4.52 Å", "energy_meV_per_magnetic_atom": -6.3}, {"order": "spins opposed in none of the Mn2–Mn2 pairs at 3.20 Å, all of the Mn1–Mn2 pairs at 3.26 Å, all at 3.77 Å and none at 4.52 Å", "energy_meV_per_magnetic_atom": -5.5}, {"order": "spins opposed in all of the Mn2–Mn2 pairs at 3.20 Å, half of the Mn1–Mn2 pairs at 3.26 Å, half at 3.77 Å and half at 4.52 Å", "energy_meV_per_magnetic_atom": -4.3}, {"order": "parallel spins", "energy_meV_per_magnetic_atom": 0}]}, "structure": {"cell": {"a": 5.216, "b": 8.692, "c": 9.117, "beta": 121.88}, "sites": [["Mn", "2a", 0, 0, 0], ["Mn", "4e", 0.0359, 0.1429, 0.6204], ["P", "4e", 0.3299, 0.6938, 0.2987], ["O", "4e", 0.1797, 0.5819, 0.1437], ["O", "4e", 0.1905, 0.6435, 0.7399], ["O", "4e", 0.2595, 0.6448, 0.4359], ["O", "4e", 0.3288, 0.1938, 0.1272]], "relaxed_in": "r²SCAN+U (U = 1.7 eV on Mn)", "starting_structure": "a calculated one from the Materials Project"}, "ground_state": {"method": "r²SCAN+U", "program": "dft", "energy_above_hull_meV_per_atom": 9}, "notes_on_the_results": {"notes": ["By their coarse meshes of k-points, the list's energies can be several meV off.", "The crystal lies 9 meV per atom above another structure of this formula, a measured one (COD 1535059) in space group P2_1/c too but with its atoms arranged differently.", "Spins are parallel out to 3.26 Å, and opposed in all of the Mn1–Mn2 pairs at 3.77 Å and in none at 4.52 Å.", "This is the lowest state found from 19 collinear starts. The list's distances and energies, per Mn, are from rougher runs with fewer k-points, on the structure relaxed from parallel spins. With the full k-points, and relaxed only where that promised a gain, this state lies 6.7 meV per Mn below parallel spins. Relaxing this order promised next to no gain, so its structure is the one to which the parallel start relaxed. The list leaves out further states, from −4.7 up."]}}